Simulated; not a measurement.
{"formula": "Li2Sn(OH)6", "space_group": "P2_1/c", "property": "elastic stiffness", "method": {"name": "r²SCAN, from the stresses under strains of about 1% with the atoms relaxed, at 0 K", "program": "dft", "known_error": "In our tests of r²SCAN on semiconductors and insulators without moments, the bulk modulus was typically 6% from the measured one (167 crystals), and the shear modulus 4%, mostly too high (57)."}, "notes": ["The constants are the independent ones, in Voigt's notation, with x along a and y in the plane of a and b.", "The first three moduli are a polycrystal's, as Hill's means of Reuss's and Voigt's bounds, and they give the sound speeds and the Debye temperature. The hydrostatic bulk modulus is a single crystal's, in the limit of zero pressure. The minimum conductivity is Cahill's estimate of what vibrations alone would carry in the same solid fully disordered, at high temperature, and isn't the crystal's.", "An elastically stable crystal can still have unstable vibrations.", "The values leave out spin–orbit coupling.", "The remaining notes are on the crystal's structure and ground state.", "The gap in r²SCAN is typically 20 to 30% too narrow, by our tests."], "values": {"bulk_modulus_GPa": 46.6, "shear_modulus_GPa": 26.0, "young_modulus_GPa": 65.8, "poisson_ratio": 0.26, "elastically_stable": true, "elastic_constants_GPa": {"C11": 99.3, "C12": 20.6, "C13": 33.3, "C22": 68.3, "C23": 34.7, "C33": 80.4, "C44": 28.7, "C55": 34.1, "C66": 19.3, "C15": -1.3, "C25": -0.6, "C35": -3.1, "C46": 3.1}, "density_g_per_cm3": 3.07, "hydrostatic_bulk_modulus_GPa": 46.0, "bulk_modulus_bounds_GPa": [46.0, 47.2], "shear_modulus_bounds_GPa": [25.0, 27.0], "universal_anisotropy_index": 0.43, "bulk_over_shear_modulus": 1.79, "young_moduli_along_x_y_z_GPa": [84.8, 52.9, 57.0], "linear_compressibilities_along_x_y_z_per_TPa": [6.13, 9.93, 5.65], "longitudinal_sound_speed_km_per_s": 5.15, "transverse_sound_speed_km_per_s": 2.91, "mean_sound_speed_km_per_s": 3.24, "debye_temperature_K": 473, "minimum_lattice_thermal_conductivity_W_per_m_K": 1.5}, "structure": {"cell": {"a": 5.147, "b": 5.412, "c": 9.969, "beta": 113.88}, "sites": [["Li", "4e", 0.4434, 0.2438, 0.8447], ["Sn", "2a", 0, 0, 0], ["O", "4e", 0.0884, 0.2409, 0.8649], ["O", "4e", 0.2393, 0.7288, 0.9532], ["O", "4e", 0.387, 0.0911, 0.1645], ["H", "4e", 0.0565, 0.7425, 0.7349], ["H", "4e", 0.1575, 0.5627, 0.9314], ["H", "4e", 0.5003, 0.18, 0.1213]], "relaxed_in": "r²SCAN", "starting_structure": "a measured one from the Crystallography Open Database"}, "ground_state": {"method": "r²SCAN", "program": "dft", "energy_above_hull_meV_per_atom": 0, "magnetic_order": "none"}, "run_times": {"this_property": ["r²SCAN relaxation in a fixed cell for the elastic constants, 7 runs (30 atoms, 80 k-points): from 25 s (6 steps) to 2.6 min (5 steps) on 4 vCPUs, summing to 6.6 min.", "r²SCAN relaxation in a fixed cell for the elastic constants (30 atoms, 80 k-points, 5 steps): 10 s on 16 vCPUs (AMD EPYC).", "r²SCAN relaxation in a fixed cell for the elastic constants (30 atoms, 80 k-points, 3 steps): 3 s on one H100 GPU.", "Together these used 29 vCPU-minutes and 3 s of an H100."]}}